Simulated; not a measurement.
{"title": "Infrared bands before and after a step. Ligand exchange on a hydrogen-ended face, on Si(100)-(2×1), with one H on each dimer atom: B₂H₆ binds at Si–H and loses H as H₂", "sort": "ligand exchange on a hydrogen-ended face", "process": "Steps of this sort occur in a precursor's half-cycle of atomic layer deposition. These molecules and this surface are one of many combinations that were calculated for comparison, and need not be a working process.", "equation": "Si–H* + B₂H₆ → Si–B₂H₅* + H₂", "notation": "A star marks what is bound to the surface.", "surface": "Si(100)-(2×1), with one H on each dimer atom", "molecules": ["B₂H₆, diborane", "H₂, hydrogen"], "series": [{"series": "on several surfaces: B₂H₆ binds at X–H and loses H as H₂", "what_changes": "the surface", "here": "Si(100)-(2×1), with one H on each dimer atom"}, {"series": "on Si(100)-(2×1), with one H on each dimer atom: a precursor of B binds at Si–H and loses H as H₂", "what_changes": "the rest of the precursor", "here": "B₂H₆"}], "method": {"structures": "The slab was cut from the bulk crystal, with 7 atomic layers and an H-capped back. The lowest 2 layers and their H are held. The cell has r²SCAN+rVV10's own lattice constants. This is the flat monohydride, whereas a wafer that was last cleaned in HF is rougher and richer in H. A learned potential (or in a few steps a rule) proposed the step's product, and r²SCAN+rVV10 in our DFT code relaxed it and the surface before the step. Lower forms may exist. The periodic cell is 10.87 by 10.87 Å at 90°, with about 10 Å of vacuum along z. For this record each method relaxed all but the 32 held atoms again, in that same cell, by our quasi-Newton optimiser on VASP's forces, to 0.015 eV/Å unless a doubt says otherwise.", "dft": "Plane-wave PAW DFT in VASP 6.6.1, with a cutoff of 520 eV, a 2×2 mesh of k-points shifted from Γ by 0.5 and 0.5 of a step, Gaussian smearing of 0.01 eV, a dipole correction, and no spin unless a note says so. A value is r²SCAN+rVV10's unless it names another method.", "vibrations": "Each method's force constants are from central differences of its forces, at ±0.03 Å, or ±0.015 Å for an H on C, N, O, F or another H. Only the atoms whose positions are listed move: the added and the reacting groups, some other groups whose bond to H the step stretches, shortens or turns, and some of the atoms that hold them. The others are held in place, and atoms that a translation of the slab relates share their constants.", "bands": "A band gathers nearby modes with one assignment, and gives their summed intensity and their mean wavenumber, weighted by the intensities of r²SCAN+rVV10's modes. Another method's modes, and those with every moving H replaced by D, are matched by overlap, and left out where that is poor. Modes under 300 cm⁻¹ aren't given, nor the slab's own, nor most that are dark because like groups move out of phase. A band's coupling is the kinetic energy that the held neighbours would have as free masses, as a share of its own. It's stated from 4%, where the band is less sure, and the band is left out from 8%, or from 30% for a ligand's own motion. Some that are given still lie among the slab's own phonons, and would mix with them.", "assignments": "Our code makes the assignments, by each bond's share of the potential energy and the bends' kinetic energies. Shares are rough for bends, and for bonds in a ring or a bridge, so a name with a share under half is unsure too. “On” lists a group's bonded neighbours, and a dash says nothing of a bond's order. Symmetric and antisymmetric compare a bridge's bonds to like atoms, and otherwise the like bonds of the atom that is named first. A skeletal bend changes the directions of the named atom's bonds to heavy atoms. Its share is scaled down above 1100 cm⁻¹, where such motion is mostly recoil. A force constant is the Cartesian one between the bond's two atoms, along the bond, and not a valence one.", "intensities": "An intensity is the usual double-harmonic one, per mole of cells, for only the named directions of the field. The normal one is from the slope of the whole cell's dipole, so it includes the slab's screening, and is that for a field in the vacuum. That slope is found from the forces in fields of ±0.1 V/Å. The in-plane one sums both directions, from PBEsol's Born charges by perturbation theory, with no dipole correction. These are rough on so few k-points, and what their sum misses zero by is taken off the slab's own heavy atoms. ", "anharmonicity": "“With anharmonicity” is an estimate for stretches of H, which takes each bond as a Morse oscillator whose exponent is from DFT's forces at ±0.06 Å, with one exponent for all of a carbon's H. It's rough for hydrogen-bonded groups."}, "known_errors": ["Against 31 measured bands of groups on semiconductors, r²SCAN+rVV10's wavenumbers (with anharmonicity for stretches of H, and otherwise harmonic) are a median 0.6% off, or 12 cm⁻¹, with 12 too high. 30 are within 6%, and the worst is 7% off. Of 23 differences of 20 cm⁻¹ or more between like bands, 23 have the right sign, and their median error is 30%. That passed our marks, which were a median of 2.5%, nine in ten within 6%, four signs in five, and differences to 50%.", "Intensities weren't checked on surfaces. In 21 measured bands of 8 small gases, r²SCAN+rVV10's are a median 18% off, and lie between 0.7 and 1.6 times the measured ones, which are themselves unsure by 10 to 20%.", "On 10 structures, letting one more shell of atoms move moved the bands above 1200 cm⁻¹ by a median of under 0.1% (at most 0.9%), and moved or split the lower ones by a median 0.7% (at most 7.4%). The former's intensities of over 10 km/mol changed by a median of under 1% (at most 87%).", "On 10 structures, a cutoff of 800 eV with finer grids (or on a metal a finer k-mesh and semicore shells) moved the bands above 1200 cm⁻¹ by a median 0.4% (at most 0.9%), and moved or split the lower ones by a median 0.2% (at most 2.1%). The former's intensities of over 10 km/mol changed by a median 3% (at most 25%).", "Wavenumbers are unscaled, and are for this one structure at rest, with its periodic images moving in phase. Overtones, Fermi resonances, line widths, temperature, other conformers and sites, and coupling to groups that are held are all left out."], "before_the_step": {"moving_atoms": "SiH", "modes_given": "3 of 6", "bands": [{"assignment": "Si–H stretch of SiH on three Si", "at": "Si55", "modes": 1, "harmonic_per_cm": {"r²SCAN+rVV10": 2156, "rev-vdW-DF2": 2081, "PBEsol": 2095}, "with_anharmonicity_per_cm": 2075, "harmonic_with_D_per_cm": 1551, "bond_Å": {"r²SCAN+rVV10": 1.493, "rev-vdW-DF2": 1.505, "PBEsol": 1.506}, "force_constant_eV_per_Å2": 16.1}, {"assignment": "bend of SiH on three Si", "at": "Si55", "modes": 2, "harmonic_per_cm": {"r²SCAN+rVV10": 619, "rev-vdW-DF2": 592, "PBEsol": 583}, "range_per_cm": [613, 621], "harmonic_with_D_per_cm": 458, "normal_intensity_km_per_mol": {"r²SCAN+rVV10": 0.2, "rev-vdW-DF2": 0.2, "PBEsol": 0.1}}], "agreement": "rev-vdW-DF2's wavenumbers lie a mean 3.9% below r²SCAN+rVV10's. PBEsol's wavenumbers lie a mean 4.3% below r²SCAN+rVV10's.", "positions_Å": "Si55 8.66 10.36 13.69; H79 8.28 10.74 15.09"}, "after_the_step": {"moving_atoms": "B₂SiH₅", "modes_given": "17 of 24", "bands": [{"assignment": "antisymmetric B–H stretch of BH₂ on B", "at": "B85", "modes": 1, "harmonic_per_cm": {"r²SCAN+rVV10": 2674, "rev-vdW-DF2": 2614, "PBEsol": 2608}, "with_anharmonicity_per_cm": 2574, "harmonic_with_D_per_cm": 2002, "normal_intensity_km_per_mol": {"r²SCAN+rVV10": 49, "rev-vdW-DF2": 44, "PBEsol": 38}, "in_plane_intensity_km_per_mol": {"PBEsol": 15}, "bond_Å": {"r²SCAN+rVV10": 1.19, "rev-vdW-DF2": 1.197, "PBEsol": 1.202}, "force_constant_eV_per_Å2": 22.2}, {"assignment": "B–H stretch of BH on B and Si", "at": "B81", "modes": 1, "harmonic_per_cm": {"r²SCAN+rVV10": 2610, "rev-vdW-DF2": 2550, "PBEsol": 2555}, "with_anharmonicity_per_cm": 2510, "harmonic_with_D_per_cm": 1925, "normal_intensity_km_per_mol": {"r²SCAN+rVV10": 9.9, "rev-vdW-DF2": 9.5, "PBEsol": 6.4}, "in_plane_intensity_km_per_mol": {"PBEsol": 14}, "bond_Å": {"r²SCAN+rVV10": 1.192, "rev-vdW-DF2": 1.2, "PBEsol": 1.203}, "force_constant_eV_per_Å2": 22.0}, {"assignment": "symmetric B–H stretch of BH₂ on B", "at": "B85", "modes": 1, "harmonic_per_cm": {"r²SCAN+rVV10": 2578, "rev-vdW-DF2": 2522, "PBEsol": 2511}, "with_anharmonicity_per_cm": 2478, "harmonic_with_D_per_cm": 1866, "normal_intensity_km_per_mol": {"r²SCAN+rVV10": 0.6, "rev-vdW-DF2": 0.6, "PBEsol": 0.4}, "in_plane_intensity_km_per_mol": {"PBEsol": 140}, "bond_Å": {"r²SCAN+rVV10": 1.19, "rev-vdW-DF2": 1.198, "PBEsol": 1.203}, "force_constant_eV_per_Å2": 22.1}, {"assignment": "symmetric stretch of H on two B", "at": "H83 H87", "modes": 1, "harmonic_per_cm": {"r²SCAN+rVV10": 2156, "rev-vdW-DF2": 2104, "PBEsol": 2128}, "harmonic_with_D_per_cm": 1533, "normal_intensity_km_per_mol": {"r²SCAN+rVV10": 0.0, "rev-vdW-DF2": 0.0, "PBEsol": 0.0}}, {"assignment": "symmetric stretch of H on two B", "at": "H83 H87", "modes": 1, "harmonic_per_cm": {"r²SCAN+rVV10": 1996, "rev-vdW-DF2": 1946, "PBEsol": 1996}, "harmonic_with_D_per_cm": 1485, "normal_intensity_km_per_mol": {"r²SCAN+rVV10": 0.2, "rev-vdW-DF2": 0.1, "PBEsol": 0.0}}, {"assignment": "antisymmetric stretch of H on two B", "at": "H83 H87", "modes": 1, "harmonic_per_cm": {"r²SCAN+rVV10": 1814, "rev-vdW-DF2": 1763, "PBEsol": 1806}, "harmonic_with_D_per_cm": 1309, "normal_intensity_km_per_mol": {"r²SCAN+rVV10": 0.1, "rev-vdW-DF2": 0.1, "PBEsol": 0.1}, "in_plane_intensity_km_per_mol": {"PBEsol": 0.8}}, {"assignment": "antisymmetric stretch of H on two B", "at": "H83 H87", "modes": 1, "harmonic_per_cm": {"r²SCAN+rVV10": 1626, "rev-vdW-DF2": 1597, "PBEsol": 1614}, "harmonic_with_D_per_cm": 1187}, {"assignment": "scissor of BH₂ on B", "at": "B85", "modes": 1, "harmonic_per_cm": {"r²SCAN+rVV10": 1168, "rev-vdW-DF2": 1137, "PBEsol": 1111}}, {"assignment": "bend of BH on B and Si", "at": "B81", "share_percent": 71, "modes": 1, "harmonic_per_cm": {"r²SCAN+rVV10": 1008, "rev-vdW-DF2": 982, "PBEsol": 965}}, {"assignment": "wag of H on two B", "at": "H83 H87", "share_percent": 33, "mixed_with": "bend of BH on B and Si (33%); wag of BH₂ on B (30%)", "modes": 1, "harmonic_per_cm": {"r²SCAN+rVV10": 959, "rev-vdW-DF2": 934, "PBEsol": 900}, "harmonic_with_D_per_cm": 685, "normal_intensity_km_per_mol": {"r²SCAN+rVV10": 0.1, "rev-vdW-DF2": 0.0, "PBEsol": 0.2}}, {"assignment": "wag of BH₂ on B", "at": "B85", "share_percent": 53, "mixed_with": "wag of H on two B (28%); torsion of BH₂ on B (17%)", "modes": 1, "harmonic_per_cm": {"r²SCAN+rVV10": 918, "rev-vdW-DF2": 898, "PBEsol": 867}, "normal_intensity_km_per_mol": {"r²SCAN+rVV10": 0.9, "rev-vdW-DF2": 1.0, "PBEsol": 0.7}}, {"assignment": "rock of BH₂ on B", "at": "B85", "share_percent": 67, "mixed_with": "wag of H on two B (28%)", "modes": 1, "harmonic_per_cm": {"r²SCAN+rVV10": 885, "rev-vdW-DF2": 871, "PBEsol": 830}, "harmonic_with_D_per_cm": 659, "normal_intensity_km_per_mol": {"r²SCAN+rVV10": 0.4, "rev-vdW-DF2": 0.2, "PBEsol": 0.3}}, {"assignment": "bend of BH on B and Si", "at": "B81", "share_percent": 44, "mixed_with": "torsion of BH₂ on B (34%); wag of BH₂ on B (19%)", "modes": 1, "harmonic_per_cm": {"r²SCAN+rVV10": 855, "rev-vdW-DF2": 829, "PBEsol": 824}, "harmonic_with_D_per_cm": 631, "normal_intensity_km_per_mol": {"r²SCAN+rVV10": 0.0, "rev-vdW-DF2": 0.0, "PBEsol": 0.1}, "in_plane_intensity_km_per_mol": {"PBEsol": 0.4}}, {"assignment": "B–B stretch of BH₂ on B", "at": "B85", "share_percent": 57, "mixed_with": "skeletal bend at Si on B and three Si (24%)", "modes": 1, "harmonic_per_cm": {"r²SCAN+rVV10": 823, "rev-vdW-DF2": 798, "PBEsol": 817}, "normal_intensity_km_per_mol": {"r²SCAN+rVV10": 0.5, "rev-vdW-DF2": 0.5, "PBEsol": 0.4}, "in_plane_intensity_km_per_mol": {"PBEsol": 0.7}, "bond_Å": {"r²SCAN+rVV10": 1.762, "rev-vdW-DF2": 1.769, "PBEsol": 1.751}, "force_constant_eV_per_Å2": 8.6}, {"assignment": "Si–B stretch of BH on B and Si", "at": "B81", "share_percent": 52, "mixed_with": "motion of the slab's own bonds (15%)", "modes": 1, "harmonic_per_cm": {"r²SCAN+rVV10": 608, "rev-vdW-DF2": 595, "PBEsol": 587}, "harmonic_with_D_per_cm": 551, "normal_intensity_km_per_mol": {"r²SCAN+rVV10": 1.7, "rev-vdW-DF2": 1.8, "PBEsol": 1.3}, "bond_Å": {"r²SCAN+rVV10": 2.015, "rev-vdW-DF2": 2.021, "PBEsol": 2.015}, "force_constant_eV_per_Å2": 10.5}, {"assignment": "wag of H on two B", "at": "H83 H87", "share_percent": 37, "mixed_with": "motion of the slab's own bonds (25%); Si–B stretch of BH on B and Si (22%)", "modes": 1, "harmonic_per_cm": {"r²SCAN+rVV10": 487, "rev-vdW-DF2": 481, "PBEsol": 456}, "harmonic_with_D_per_cm": 418}, {"assignment": "skeletal bend at Si on B and three Si", "at": "Si55", "share_percent": 27, "mixed_with": "torsion of BH₂ on B (26%); motion of the slab's own bonds (20%)", "modes": 1, "harmonic_per_cm": {"r²SCAN+rVV10": 461, "rev-vdW-DF2": 449, "PBEsol": 442}, "harmonic_with_D_per_cm": 397, "normal_intensity_km_per_mol": {"r²SCAN+rVV10": 0.1, "rev-vdW-DF2": 0.2, "PBEsol": 0.1}}], "agreement": "rev-vdW-DF2's wavenumbers lie a mean 2.3% below r²SCAN+rVV10's, and it agrees on the order of 25 of 25 pairs of bands 20 to 200 cm⁻¹ apart. PBEsol's wavenumbers lie a mean 3.2% below r²SCAN+rVV10's, and it agrees on the order of 25 of 25 pairs of bands 20 to 200 cm⁻¹ apart.", "positions_Å": "Si55 8.64 10.37 13.71; B81 8.11 10.98 15.56; H83 7.25 10.15 16.10; H84 8.94 11.25 16.38; B85 6.42 11.17 16.01; H86 5.59 10.90 15.20; H87 7.29 12.00 15.45; H88 6.14 11.56 17.09"}, "difference_spectrum": {"about": "r²SCAN+rVV10's harmonic spectrum of the moving groups alone, after the step less before, for a field along the normal, with Gaussian lines 20 cm⁻¹ wide at half height. These are its largest peaks above 1070 cm⁻¹ that come from the bands given, each as the km/mol of one line of the same height. A band that only shifts makes a loss beside a gain, though one of the two can be too low or too weak to be listed. Gases aren't included. Nor are any groups that were held, whose intensities can change by as much or more, as an adsorbate screens or turns them.", "peaks": [{"per_cm": 2674, "gain": 49, "mostly": "antisymmetric B–H stretch of BH₂ on B"}, {"per_cm": 2610, "gain": 9.9, "mostly": "B–H stretch of BH on B and Si"}, {"per_cm": 2156, "mostly": "Si–H stretch of SiH on three Si"}, {"per_cm": 1626, "mostly": "antisymmetric stretch of H on two B"}, {"per_cm": 1168, "mostly": "scissor of BH₂ on B"}], "held_groups": "By PBEsol's forces in fields of ±0.1 V/Å, and with each bond as a local mode, the held bonds' stretches' summed normal intensity goes from 95 to 87 km/mol for 7 Si–H."}, "run_times": ["r²SCAN+rVV10 relaxation in VASP, after a rough warm-up in PBEsol, 2 runs (80 to 86 atoms): 353 to 364 s each on 32 vCPUs (AMD EPYC).", "r²SCAN+rVV10 force constants and dipole derivatives by finite differences in VASP, after a rough warm-up in PBEsol, 3 runs (80 to 86 atoms): 1,701 to 3,184 s each on 32 vCPUs (AMD EPYC).", "r²SCAN+rVV10 forces in two fields along the normal in VASP, after a rough warm-up in PBEsol, 2 runs (80 to 86 atoms): 317 to 374 s each on 32 vCPUs (AMD EPYC).", "rev-vdW-DF2 relaxation in VASP, after a rough warm-up in PBEsol, 2 runs (80 to 86 atoms): 439 to 1,011 s each on 16 vCPUs (AMD EPYC, Intel Xeon).", "rev-vdW-DF2 force constants and dipole derivatives by finite differences in VASP, after a rough warm-up in PBEsol, 2 runs (80 to 86 atoms): 1,225 to 6,518 s each on 16 vCPUs (AMD EPYC).", "rev-vdW-DF2 forces in two fields along the normal in VASP, after a rough warm-up in PBEsol, 2 runs (80 to 86 atoms): 582 to 817 s each on 16 vCPUs (AMD EPYC, Intel Xeon).", "PBEsol relaxation in VASP, after a rough warm-up in PBEsol, 2 runs (80 to 86 atoms): 270 to 272 s each on 16 vCPUs (AMD EPYC).", "PBEsol force constants and dipole derivatives by finite differences in VASP, after a rough warm-up in PBEsol, 2 runs (80 to 86 atoms): 920 to 4,306 s each on 16 vCPUs (AMD EPYC, Intel Xeon).", "PBEsol Born charges by perturbation theory in VASP, after a rough warm-up in PBEsol, 2 runs (80 to 86 atoms): 1,074 to 1,192 s each on 16 vCPUs (AMD EPYC, Intel Xeon).", "PBEsol forces in two fields along the normal in VASP, after a rough warm-up in PBEsol, 2 runs (80 to 86 atoms): 228 to 352 s each on 16 vCPUs (AMD EPYC)."]}